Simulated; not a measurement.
{"formula": "BiV5O10", "space_group": "C2/m", "property": "band gap", "method": {"name": "HSE06, without phonons or spin–orbit coupling, but for the values that name the coupling", "program": "dft", "known_error": "In our tests on seven magnetic oxides of Ti or V, HSE06's gap was 0.9 to 2.2 eV wider than the measured one."}, "notes": ["Whether the gap is direct is left open, since the calculated cell is nearly 5 copies of a smaller one, whose bands it folds together.", "HSE06 can hold up moments and open a false gap in a compound that is really a metal, as many with one d electron or a mixed valence are.", "That is with the moments along c, and is only an estimate, since a magnet's band edges may be other states in the two methods.", "The remaining notes are on the crystal's structure and ground state.", "The crystal's structure is within 0.1 Å of space group I4/m.", "r²SCAN+U can choose the wrong magnetic order, or give one to a crystal that really has none."], "caution": "The crystal's structure or ground state is in some doubt; see the notes after the results.", "structure": {"cell": {"a": 13.909, "b": 15.087, "c": 9.811, "beta": 134.84}, "sites": [["Bi", "4g", 0, 0.1112, 0], ["Bi", "4g", 0, 0.3184, 0], ["V", "4i", 0.1472, 0, 0.4769], ["V", "4i", 0.3303, 0, 0.1828], ["V", "8j", 0.1413, 0.4029, 0.4687], ["V", "8j", 0.1439, 0.2007, 0.4719], ["V", "8j", 0.1679, 0.0978, 0.8106], ["V", "8j", 0.1699, 0.2971, 0.81], ["O", "4i", 0.0444, 0, 0.7197], ["O", "4i", 0.2938, 0, 0.9534], ["O", "4i", 0.3339, 0, 0.3805], ["O", "4i", 0.3439, 0, 0.6406], ["O", "8j", 0.04, 0.3966, 0.7034], ["O", "8j", 0.0468, 0.2004, 0.7156], ["O", "8j", 0.1521, 0.3029, 0.3445], ["O", "8j", 0.1549, 0.1037, 0.3475], ["O", "8j", 0.1572, 0.1004, 0.6201], ["O", "8j", 0.1638, 0.3004, 0.6233], ["O", "8j", 0.1962, 0.1043, 0.0456], ["O", "8j", 0.1959, 0.3014, 0.0427]], "relaxed_in": "r²SCAN+U (U = 1 eV on V)", "starting_structure": "a calculated one from the Materials Project"}, "values": {"band_gap_eV": 0.95, "gap_type": null, "least_direct_gap_eV": null, "band_gap_with_spin_orbit_eV": 0.93, "sizes_of_the_largest_moments_within_atomic_spheres_μB": {"V": 1.45}}, "ground_state": {"method": "r²SCAN+U", "program": "dft", "energy_above_hull_meV_per_atom": 7, "band_gap_eV": 0.21, "band_gap_with_spin_orbit_eV": 0.19, "magnetic_order": "ferromagnetic", "kind_of_order_is_decided_in_this_method": false}, "notes_on_the_results": {"notes": ["The gap with spin–orbit coupling is HSE06's, less the 0.02 eV that the coupling takes from the gap in r²SCAN+U on this structure.", "The coupling changes the ground state's gap by at most a third, and on average narrows its direct gaps by under a third of the least one, so the bands are taken not to be inverted by it.", "The remaining notes are on the crystal's structure and ground state.", "The crystal's relaxation began in space group P-1 with 64 atoms in the primitive cell, and ended within 0.03 Å of the higher symmetry of space group C2/m.", "The magnetic order is undecided, since the lowest states are too close to rank with confidence.", "The gap depends on the order: in r²SCAN+U and on the same k-points, another state, with opposed spins and no net moment, has a gap that is 0.17 eV wider.", "The ground state's band edges weren't searched for again with spin–orbit coupling, so its gap with that may be too wide."]}, "run_times": {"this_property": ["HSE06 single point with band energies, 3 runs (64 atoms, 8 k-points, spin-polarised): from 3.0 min (bands at 4 k-points) to 6.1 min (bands at 7 k-points) on 32 vCPUs (Intel Xeon), summing to 13 min.", "PBEsol+U single point, 2 runs (64 atoms, 8 k-points, spin-polarised): 15 to 29 s each on 16 vCPUs (AMD EPYC).", "PBEsol+U search for the lowest filling of the orbitals (64 atoms, 8 k-points, spin-polarised, light settings): 4.5 min on 16 vCPUs (AMD EPYC).", "Together these used 8.5 vCPU-hours."]}}